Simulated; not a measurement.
{"formula": "Nb0.5Mn0.5Rh", "space_group": "P4/mmm", "property": "random alloy", "of": {"alloy": "Nb1-xMnxRh", "x": 0.5}, "method": {"name": "r²SCAN on a special quasirandom cell of 64 atoms, at 0 K and without the entropy of mixing", "program": "The DFT code, and icet 4.0 for the arrangement", "known_error": "We have no test on such alloys, and in our tests on eight alloys of two metals, the mixing energy missed the measured or fitted one by 17 meV per atom on average, and by 48 in Cu–Au."}, "notes": ["Those differ slightly, which adds to the error of any difference between the runs, and can by itself fail a check.", "The cell's spins were started in the antiferromagnetic order that was found for MnRh. No other start was tried, so a lower state may exist, and a real alloy's spins may be disordered. The mixing energy is taken from each end member's own lowest state, which for NbRh has no moments.", "In our tests on metals, r²SCAN made strong magnets' moments 14% too large on average, and gave moments to many that have no magnetic order, which can also shift a mixing energy.", "Spin–orbit coupling is left out, though it is strong on Rh, and can change or remove the moments, and with them the order and any gap.", "The distances are means over each shared site's 12 nearest atoms.", "Our list of phases has no other structure of this formula, so none was compared."], "values": {"mixing_energy_meV_per_atom": -12.9, "interaction_parameter_eV_per_shared_site": -0.103, "formation_energy_eV_per_atom": -0.449, "net_spin_moment_μB_per_atom": null, "mean_sizes_of_spin_moments_in_atomic_spheres_μB": {"Mn": 3.93, "Nb": 0.08, "Rh": 0.11}, "density_g_per_cm3": 9.8, "volume_Å3_per_atom": 14.98, "volume_above_vegards_law_percent": 0.6, "mean_nearest_neighbour_distances_Å": {"Nb–Nb": 2.98, "Nb–Mn": 2.92, "Nb–Rh": 2.73, "Mn–Mn": 2.89, "Mn–Rh": 2.7}}, "structure": {"cell": {"a": 2.924, "c": 3.505}, "sites": [[{"Nb": 0.5, "Mn": 0.5}, "1a", 0, 0, 0], ["Rh", "1d", 0.5, 0.5, 0.5]], "relaxed_in": "r²SCAN", "starting_structure": "one between the relaxed NbRh and MnRh, both begun in the structure of NbRh, which is a measured one from the Crystallography Open Database"}, "ground_state": {"method": "r²SCAN", "program": "dft", "energy_above_hull_meV_per_atom": 12}, "notes_on_the_results": {"notes": ["MnRh relaxes far from this structure, into space group Pm-3m, and the mixing energy and Vegard's law are taken from that form.", "Among measured and predicted phases the hull is of NbRh3 (P6_3/mmc), Mn2Rh (Cmcm) and Nb2Rh (P4_2/mnm), and lies 25 meV per atom below those end members.", "The mixing energy takes the end members on the cell's own k-points, and would be −12.8 meV per atom with them on their usual meshes. In our tests on small cells of metals, the k-points left errors of up to 4 meV per atom in the mixing energy.", "The cell's net moment of 0.15 μB per atom doesn't count as a value, since it depends on how this one arrangement shares the atoms between the two directions of spin.", "The structure is the supercell's average, in NbRh's symmetry, and the atoms lie up to 0.26 Å from its sites. A learned potential took the relaxation's first steps, and DFT finished it.", "The formation energy is relative to antiferromagnetic δ-Mn (lower in r²SCAN than its usual form), bcc Nb and fcc Rh."]}, "run_times": {"this_property": ["r²SCAN single point, 22 runs: from 4 s (2 atoms, 256 k-points, spin-polarised) to 34 s (2 atoms, 3,840 k-points) on 4 vCPUs (AMD EPYC), summing to 3.0 min.", "r²SCAN single point, 2 runs (8 atoms, spin-polarised): 9 s (500 k-points, light settings) and 33 s (960 k-points) on 16 vCPUs (AMD EPYC).", "r²SCAN single point (64 atoms, 120 k-points, spin-polarised): 5.8 min on 32 vCPUs (AMD EPYC).", "r²SCAN relaxation, 5 runs (2 atoms): from 7 s (1,152 k-points, spin-polarised, 3 steps) to 18 s (3,168 k-points, spin-polarised, 7 steps) on 4 vCPUs (AMD EPYC), summing to 63 s.", "r²SCAN relaxation, 8 runs (spin-polarised): from 8 s (4 atoms, 700 k-points, 8 steps) to 86 s (8 atoms, 2,048 k-points, 5 steps) on 16 vCPUs (AMD EPYC), summing to 3.1 min.", "r²SCAN single point with band energies (2 atoms, 1,372 k-points, bands at 531 k-points): 7 s on 4 vCPUs (AMD EPYC).", "r²SCAN single point with band energies (8 atoms, 2,048 k-points, bands at 213 k-points, spin-polarised): 22 s on 16 vCPUs (AMD EPYC).", "The learned potential PET-OMat, first guess at the structure, which DFT may not use (2 atoms): 13 s on 4 vCPUs (AMD EPYC).", "r²SCAN single point (2 atoms, 1,936 k-points, spin-polarised, light settings): 11 s on 4 vCPUs (AMD EPYC).", "The learned potential PET-OMat, relaxations of the shaken end members, with the choice of their supercell (64 atoms): 22 s on 4 vCPUs (AMD EPYC).", "icet and the learned potential PET-OMat, search for a special quasirandom structure, and its relaxation to start DFT from (64 atoms): 38 s on 4 vCPUs (AMD EPYC).", "r²SCAN relaxation, unconverged (64 atoms, 48 k-points, spin-polarised, 6 steps): 17 min on 16 vCPUs (AMD EPYC).", "r²SCAN relaxation (64 atoms, 48 k-points, spin-polarised, 4 steps): 68 min on 16 vCPUs (AMD EPYC).", "Together these used 27 vCPU-hours.", "Its runs, timed or not, include those on its pure end members."]}}